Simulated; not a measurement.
{"formula": "Cs2LiCdSb2", "space_group": "Ibam", "property": "orbital make-up of the electronic states", "method": {"name": "r²SCAN+rVV10, with Löwdin's projections of the states", "program": "our DFT code", "known_error": "In our tests on 61 crystals, our DFT code and VASP agreed within 0.05 eV on a centre and 1 point on a share nine times in ten, but another choice of orbitals often changes a share by 10 to 60% of itself, and typically moves a centre by 0.1 eV, or by 0.3 for an early metal's d and 0.7 for a metal's p."}, "notes": ["Our DFT code projects the states on free atoms' orbitals, made orthogonal by Löwdin's method, and our own script averages over energy, so counts and shares are approximate.", "The values leave out spin–orbit coupling."], "caution": "The crystal's structure or ground state is in some doubt; see the notes after the results.", "values": {"filled_shells": null, "shares_at_the_fermi_level_percent": null}, "structure": {"cell": {"a": 7.045, "b": 17.127, "c": 7.107}, "sites": [["Cs", "8j", 0.2466, 0.1732, 0], ["Li", "4a", 0, 0, 0.25], ["Cd", "4b", 0.5, 0, 0.25], ["Sb", "8j", 0.2473, 0.4121, 0]], "relaxed_in": "r²SCAN+rVV10", "starting_structure": "a calculated one from the Alexandria database"}, "ground_state": {"method": "r²SCAN+rVV10", "program": "our DFT code", "energy_above_hull_meV_per_atom": 55, "magnetic_order": "ferromagnetic", "kind_of_order_is_decided_in_this_method": false}, "notes_on_the_results": {"notes": ["A run for this analysis departs from the ground state's: a moment differs by 0.30 μB. So one of the two isn't converged, or they are in different states. For that reason its figures, which follow, don't count as the crystal's values. Filled states per atom, of the shells that this analysis covers, with their centre, and in brackets their mean energies around the 10% and the 90% mark: Cs 5p, 6.0 electrons at −9.34 eV (−9.77 to −8.75); Cd 4d, 10.0 electrons at −8.49 eV (−9.02 to −7.83); Sb 5s, 1.8 electrons at −8.25 eV (−9.76 to −6.24); Sb 5p, 4.5 electrons at −1.17 eV (−3.24 to −0.23). Energies are from the Fermi level, and states are counted down to −17 eV. A shell may have gaps between its marks, and a little weight in a distant band can pull either one far out.", "A run for this analysis departs from the ground state's: a moment differs by 0.30 μB. So one of the two isn't converged, or they are in different states. For that reason its figures, which follow, don't count as the crystal's values. States at the Fermi level, per eV and per atom of each element: Cd 4d 0.046, Sb 5s 0.009 and Sb 5p 1.826. So the states there are 1% Cd 4d, 90% Sb 5p and 8% in other orbitals. All the states, of both spins, per eV and atom: 0.675 at the Fermi level. Below it they average 0.715 over 0.3 eV and 0.761 over 1.5 eV, and above it 0.501 and 0.110. Within 1.5 eV of the Fermi level, and averaged over about 0.1 eV, that density is highest (1.22) at −0.80 eV, and stays above half of that from −1.03 to −0.33 eV. Unaveraged, it is under 0.002, as in a gap or a very light band, from about +0.48 to +1.43 eV. The empty d shell of Cs isn't projected on, though those of Ca, Sr and Ba are. So the other atoms' figures take in part of that weight, and can read up to about a fifth higher than they would beside one of those three.", "The remaining notes are on the crystal's structure and ground state.", "The magnetic order is undecided, since the lowest states are too close to rank with confidence. DFT often gives a metal weak moments that the real one lacks, so this one's may not be real."]}, "run_times": {"this_property": ["Our DFT code, r²SCAN+rVV10 single point with density of states, 4 runs (12 atoms, 10×10×10 k-mesh for the density of states, spin-polarised): from 4.7 min to 8.7 min (both of those: 8×8×8 k-mesh) on 16 vCPUs (Intel Xeon), summing to 25 min."]}}